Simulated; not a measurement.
{"formula": "SrLa4Si3O13", "space_group": "P6_3", "property": "orbital make-up of the electronic states", "method": {"name": "r²SCAN, with Löwdin's projections of the states", "program": "our DFT code", "known_error": "In our tests on 61 crystals, our DFT code and VASP agreed within 0.05 eV on a centre and 1 point on a share nine times in ten, but another choice of orbitals often changes a share by 10 to 60% of itself, and typically moves a centre by 0.1 eV, or by 0.3 for an early metal's d and 0.7 for a metal's p."}, "notes": ["Our DFT code projects the states on free atoms' orbitals, made orthogonal by Löwdin's method, and our own script averages over energy, so counts and shares are approximate.", "A shell's centre is the mean energy of the middle 80% of its filled states, over all its element's atoms, and its marks are the means around their 10% and 90% points. Its count includes its share of the bonds, so a formally empty shell has one too.", "What a shell has below the lowest energy that is counted, as in the 2s bands of N, O and F, is left out, so its count can be short.", "Energies are from the valence-band top, and states are counted down to −12 eV. A shell may have gaps between its marks, so its centre is a mean and needn't be a level. Weight in a distant band can pull a mark far out, and the centre too.", "The shares of the highest filled and the lowest empty state are means over any states that are degenerate with them. Those within 0.3 eV can differ, since a flatter band nearby can outweigh that state.", "The rest of the states lies in shells that aren't named, such as most elements' outer s, or in no orbital, as between the atoms. Most metals' empty p shells aren't projected on, so their neighbours' counts and shares take in part of that weight.", "The empty d shell of Sr is projected on for the shares, and not for the counts.", "The d shells of Sr and La are wide enough to take in part of the neighbours' states, so their weight in the filled states can be too high.", "The f shell of La is empty in the free atom, so its count is mixed in from other states, and its weight in the filled states depends much on the projection.", "r²SCAN puts the empty f levels of La too low, so their share of the lowest empty states can be too high.", "The remaining notes are on the crystal's structure and ground state.", "The gap in r²SCAN is typically 20 to 30% too narrow, by our tests."], "structure": {"cell": {"a": 9.707, "c": 7.247}, "sites": [["Sr", "2b", "1/3", "2/3", -0.0014], ["La", "2b", "1/3", "2/3", 0.4984], ["La", "6c", 0.0127, 0.2449, 0.7509], ["Si", "6c", 0.03, 0.4003, 0.2489], ["O", "2a", 0, 0, 0.2582], ["O", "6c", 0.0886, 0.3383, 0.0719], ["O", "6c", 0.0898, 0.3449, 0.4314], ["O", "6c", 0.1228, 0.5939, 0.2538], ["O", "6c", 0.1618, 0.6784, 0.7435]], "relaxed_in": "r²SCAN", "starting_structure": "a calculated one from the Materials Project"}, "values": {"filled_shells": {"La 5d": {"electrons_per_atom": 1.1, "centre_eV": -2.46, "lower_mark_eV": -4.5, "upper_mark_eV": -0.8}, "La 4f": {"electrons_per_atom": 0.2, "centre_eV": -1.5, "lower_mark_eV": -3.9, "upper_mark_eV": -0.5}, "Si 3p": {"electrons_per_atom": 0.9, "centre_eV": -3.78, "lower_mark_eV": -4.3, "upper_mark_eV": -2.6}, "O 2p": {"electrons_per_atom": 5.0, "centre_eV": -2.09, "lower_mark_eV": -4.4, "upper_mark_eV": -0.6}}, "shares_within_0.3_eV_of_the_valence_band_top_percent": {"O 2p": 92, "La 5d": 3, "La 4f": 1, "the rest": 3}, "shares_within_0.3_eV_of_the_conduction_band_bottom_percent": {"La 4f": 90, "La 5d": 6, "O 2p": 1, "Sr 4d": 1, "the rest": 2}, "shares_of_the_highest_filled_state_percent": {"O 2p": 94, "La 5d": 2, "La 4f": 1, "the rest": 3}, "shares_of_the_lowest_empty_state_percent": {"La 4f": 68, "La 5d": 5, "O 2p": 2, "Sr 4d": 1, "the rest": 24}}, "ground_state": {"method": "r²SCAN", "program": "our DFT code", "energy_above_hull_meV_per_atom": 0, "magnetic_order": "none"}, "run_times": {"this_property": ["Our DFT code, r²SCAN single point with density of states, 2 runs (42 atoms, 36 k-points, 392-point k-mesh for the density of states): 2.0 min each on 16 vCPUs (AMD EPYC).", "Of these, the runs added for the analysis of the shells (methods run: r²SCAN) used 32 vCPU-minutes.", "Of these, the runs added for the analysis of the band edges (methods run: r²SCAN) used 32 vCPU-minutes.", "A calculation may also rest on runs that weren't added for it."]}}